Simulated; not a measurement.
{"step": "SiH(CH3)3* → SiH(CH3)2* + CH3*", "covered_by": "(CH3)3CN*, 5 in the cell, or 2.9 a nm²", "face": "Mo(110)", "about": "Part of a network of reactions for the thermal atomic layer deposition of Mo on itself. The slab was cut from the crystal at rev-vdW-DF2's lattice (a = 3.149 Å), and is 6.7 Å thick, with its lowest 50% of atoms held. In rev-vdW-DF2's tests of this slab with Cl, CO and an adatom, a finer k-mesh than the energies' moved an energy of adsorption by up to 0.03 eV (1.5%), a wider cell (where the site was the same) by 0.02 eV (0.8%), and more held layers by 0.02 eV (0.9%), where the percentages are of those energies' mean size. ", "method": "Plane-wave PAW DFT in our DFT code. rev-vdW-DF2 made the structures and vibrations, from starts that learned potentials proposed, and r²SCAN+rVV10, optB88-vdW and RPBE are single points on those structures. optB88-vdW is close kin to rev-vdW-DF2, so their agreement shows little. RPBE has no dispersion, so it binds large fragments too weakly, to the slab and to each other. A star marks what is adsorbed. Energies are electronic, with no zero-point energy unless they say so. PET-MAD ran with D3 dispersion. The slab is Mo100, with its lowest 50 atoms held, in a cell of 1.75 nm² by 27.5 Å, with a dipole correction. Its k-mesh is 2×2 shifted for structures and 3×3 for energies, which are extrapolated from a Gaussian smearing of 0.2 eV. Each energy had a search for lower electronic states. rev-vdW-DF2's also tested for a magnet, and the other methods have spin only where it found one. In a bond or a structure the slab's atoms are marked (s) and the layer's (l), and z is from the slab's highest atom under the layer alone. Atoms count as bonded within 1.22 times the sum of their covalent radii plus 0.1 Å, and hollows of different stacking aren't told apart. Wavenumbers are with the slab held still, so by the reduced mass the stretch of a bond to one of its atoms is too low, by up to about half where that atom is much the lighter. The layer is held still too, so the stretch of a heavy atom's bond to one of its light atoms can be several times too low. The layer's copies are spectators, and whatever the equation names is added to them. Every structure has that same count, which stay whole on the slab but are arranged anew, and its energy is taken against the layer alone, as its own search arranged it, which needn't be the lowest way. What is added can squeeze the spectators into the rest of a small cell, which can cost more than on a wide face at this coverage. Only a metal atom that is added, bare or in a complex, may bond to spectators, and not if one of its ligands is their like. Any other bond to one counts as another species, and so as another step. Whether such a layer would form, or last at a process's temperature, isn't tested here. Each reactant and product is at its lowest found, in a cell of its own with the whole layer. But SiH(CH3)3* was sought by landing the free molecule, so a lower form may lie behind a barrier. A path may pass through such a form, and the values still count from the given one.", "the_layer_alone_in_rev-vdW-DF2": {"copies_by_their_bonds": {"N to 3 Mo": 5}}, "search": "The learned potential PET-MAD began 18 scans and 40 guesses with the bonds half made, tried tops in 112 further arrangements of the spectators, and refined the lowest. DFT tried 2 of its lowest paths, and a lower one may exist. Moves between sites, of the spectators too, are taken to be faster than the step.", "known_errors": ["Against 15 barriers of small molecules on Ru, Rh, Ir and NiAl, derived from measurements (three are those of functionals that match molecular beams, one of them RPBE), the mean absolute error was 0.41 eV (46% of the mean size) in rev-vdW-DF2, 0.50 (55%) in r²SCAN+rVV10, 0.35 (39%) in optB88-vdW and 0.16 (18%) in RPBE. On average rev-vdW-DF2 put the 7 from the gas 0.56 eV (77%) too low, the 5 splittings on the surface 0.29 eV (31%) too low and the 3 recombinations 0.28 eV (22%) too high. In rev-vdW-DF2, 29 differences between them of over 0.2 eV (0.87 on average) were 58% off, and 86% had the right sign. So rev-vdW-DF2 missed our pass mark (0.2 eV and 25%, with differences under 50% off and 85% right in sign). RPBE met it. Trends between faces are barely tested. No measured case had a halogen, a precursor or a large ligand, or was on Mo or a silicide.", "That check is of clean faces. Among spectators only two values were checked, water's binding among O on Ru and CO's barrier to burning among O on Rh (with 0.44 of a layer, against the measured 0.5), and the mean absolute error was 0.18 eV (20% of the mean size) in rev-vdW-DF2, 0.33 (37%) in r²SCAN+rVV10, 0.18 (21%) in optB88-vdW and 0.27 (30%) in RPBE. These are too few for a pass.", "A lower arrangement may exist. A fragment that is no step's reactant has seldom had such a start.", "Of 161 random states and tops on covered faces, a search twice as long from another seed found one lower by over 0.1 eV for 29 (18%), by 1.12 eV at most, and only a higher one for 25. It found one for 1 of the 2 that had none.", "In 14 random cases with no spin in the narrower cells, VASP's r²SCAN+rVV10 gave the saddles' heights over their two ends within 0.008 eV of this program's on average (1.0% of their mean size), and 0.04 eV at worst."], "outcome": "On the lowest proposed path DFT couldn't converge this step's saddle, so the barrier is only an estimate, which may be too high or too low. The top is no stationary point: DFT relaxed it with its reacting coordinates held where PET-MAD's path was highest, and with springs on any other bond within the adsorbate that was about to part. ", "top_above_the_reactants_eV": {"clean": {"rev-vdW-DF2": 0.67, "r²SCAN+rVV10": 0.61, "optB88-vdW": 0.88, "RPBE": 1.19}}, "top_above_the_free_molecule_eV": {"clean": {"rev-vdW-DF2": 0.25, "r²SCAN+rVV10": 0.07, "optB88-vdW": 0.39, "RPBE": 1.62}}, "in_rev-vdW-DF2": {"apart": {"SiH(CH3)3*": "it lies clear of the slab", "CH3*": "C to 3 Mo"}, "at_the_top": {"bonds_to_the_slab_Å": {"Si5–Mo(s)": [2.48, 2.98], "H6–Mo(s)": [1.81], "C7–Mo(s)": [2.54]}, "own_bonds_Å": {"C1–Si5": 1.91, "Si5–H6": 1.78, "Si5–C7": 2.16, "Si5–C11": 1.91}, "bader_charge_e": -0.53, "bader_charges_e": {"C1": -0.65, "Si5": 1.89, "C7": -0.62, "C11": -0.66}, "work_function_eV": {"the_layer_alone": 3.5, "with_it": 3.4}, "to_the_nearest_spectators_Å": ["H14–H(l) 1.95", "H10–H(l) 1.99", "H3–H(l) 2.06"], "structure_Å": "C1 0.00 0.00 3.55; H2 0.03 -0.67 4.42; H3 0.21 1.01 3.92; H4 -1.01 0.00 3.12; Si5 1.39 -0.41 2.31; H6 1.07 1.17 1.54; C7 1.20 -2.56 2.39; H8 1.33 -2.55 3.48; H9 1.92 -3.32 2.01; H10 0.18 -2.95 2.22; C11 2.85 -0.18 3.52; H12 2.94 -1.06 4.17; H13 2.64 0.68 4.17; H14 3.82 -0.01 3.03; Mo(s) 2.10 -2.20 0.04; Mo(s) 1.31 0.35 -0.05; H(l) 4.75 -1.73 2.89; H(l) -0.37 -4.67 3.04; H(l) -0.70 2.48 2.81"}}, "notes": ["Some of the clean face's values are from a cell of another width.", "In RPBE the reactant lies above the free molecule at this structure, so barriers and rates from that state mean little there."], "doubts": ["Some of these results are doubtful; see the notes after them."], "notes_on_the_results": {"doubts": ["In rev-vdW-DF2 2 of 5 starts of SiH(CH3)3* on the clean face didn't stay as they were. The lowest of those became Si(CH3)3* + H*, 1.54 eV below the given state, which may be short-lived.", "On PET-MAD 35 of 112 starts of SiH(CH3)3* on the clean face broke up, so it may split as it lands. Its state is only the lowest that stayed whole.", "Another path has a saddle in rev-vdW-DF2, at +0.83 eV from this top."]}, "run_times": ["a search for a fragment's layers with the learned potential PET-MAD (226 atoms): 4,236 s on 16 vCPUs (AMD EPYC).", "anneals by molecular dynamics, and relaxations with a learned potential, and not DFT (170 atoms): 142 s on one shared H100.", "relaxations with a learned potential, and not DFT (170 atoms): 2 s on one shared H100.", "rev-vdW-DF2 relaxation of a slab in our DFT code, 4 runs (170 atoms): 277 to 563 s each on 16 vCPUs (AMD EPYC).", "a run of our DFT code that needed more memory, 3 runs (170 to 184 atoms): 242 to 363 s each on 16 vCPUs (AMD EPYC).", "rev-vdW-DF2 single point on a slab in our DFT code, with a search for lower electronic states, 3 runs (170 to 184 atoms): 303 to 746 s each on 32 vCPUs (AMD EPYC, Intel Xeon).", "a search for a fragment's poses with the learned potential PET-MAD (114 atoms): 666 s on 16 vCPUs (AMD EPYC).", "a search for a step's saddles with the learned potential PET-MAD, 2 runs (114 to 184 atoms): 1,522 to 5,552 s each on 16 vCPUs (AMD EPYC, Intel Xeon).", "a search for a fragment's poses among spectators with the learned potential PET-MAD (184 atoms): 863 s on 16 vCPUs (Intel Xeon).", "rev-vdW-DF2 search for a saddle and its ends in our DFT code, with the learned potential PET-MAD choosing the steps (184 atoms): 8,408 s on 16 vCPUs (AMD EPYC).", "r²SCAN+rVV10 single point on a slab in our DFT code, with a search for lower electronic states, 2 runs (170 to 184 atoms): 381 to 435 s each on 16 vCPUs (AMD EPYC).", "optB88-vdW single point on a slab in our DFT code, with a search for lower electronic states, 2 runs (170 to 184 atoms): 134 to 202 s each on 16 vCPUs (AMD EPYC, Intel Xeon).", "RPBE single point on a slab in our DFT code, with a search for lower electronic states, 2 runs (170 to 184 atoms): 136 to 264 s each on 16 vCPUs (AMD EPYC, Intel Xeon).", "rev-vdW-DF2 single point on a slab in our DFT code, with a search for lower electronic states (170 atoms): 106 s on 16 vCPUs (AMD EPYC).", "rev-vdW-DF2 force constants of an adsorbate by finite differences in our DFT code, 3 runs (184 atoms): 1,038 to 3,842 s each on 16 vCPUs (AMD EPYC, Intel Xeon)."]}